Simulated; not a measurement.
{"formula": "SiAs2", "space_group": "Pbam", "property": "point defect", "of": {"defect": "P on As's site", "site": ["As", "4g", 0.1671, 0.2942, 0]}, "method": {"name": "HSE06 supercell at one k-point, with the atoms held where r²SCAN+rVV10 left them after a search in PBEsol, and corrected for its size", "program": "VASP 6.6.1, with our DFT code for the band gap and the permittivities, and pydefect 0.10.1 for the correction", "known_error": "This sort of defect wasn't checked systematically, but donors' levels deeper than 0.1 eV were 0.3 eV from measured ones on average, and anion vacancies' 0.5 eV."}, "notes": ["Charges from +2 to −2 were calculated, in a supercell of 72 atoms whose images lie 10.2 Å apart. There, at one mean-value k-point, away from Γ, VASP relaxed 14 defect structures with PBEsol, and then, with r²SCAN+rVV10, the best at each charge that the defect held. A relaxation stops, often at its first step in the second functional, once it is predicted to gain under 4 meV more in the first or 8 meV in the second, and that gain is counted. One that runs out of steps may have up to 50 meV left. The size correction (after Kumagai and Oba) uses a static permittivity of 9.1 to 12.5 by axis. Of three sites it is on the one that is lowest at a charge of 0, by 0.00 and 0.24 eV in PBEsol. Its other charges were started only there, and on another site its levels may differ. Of the four sites that As has, only three were calculated.", "VASP then ran HSE06 on one of the defect's structures and on the perfect cell, with the atoms held. Those are the states that were stable in r²SCAN or might become so, and the hybrid hasn't tested any other charge. The valence-band top is the perfect cell's highest level, moved by r²SCAN's step from its k-point to the true top, and the gap of 1.5 eV is HSE06's by our DFT code.", "An electron that might trap itself beside it wasn't sought. Only the nearest neighbours are listed, so longer bonds may be left out.", "The remaining notes are on the crystal's structure and ground state.", "The gap in r²SCAN+rVV10 is typically 20 to 30% too narrow, by our tests."], "structure": {"cell": {"a": 10.171, "b": 15.047, "c": 3.65}, "sites": [["Si", "4g", 0.0918, 0.1462, 0], ["Si", "4h", 0.1897, 0.7641, 0.5], ["As", "4g", 0.1671, 0.2942, 0], ["As", "4g", 0.2277, 0.5449, 0], ["As", "4h", 0.0472, 0.8896, 0.5], ["As", "4h", 0.0983, 0.6141, 0.5]], "relaxed_in": "r²SCAN+rVV10", "starting_structure": "a calculated one from the Materials Project"}, "values": {"host_band_gap_eV": 1.5, "stable_charges": [0], "transition_levels": []}, "ground_state": {"method": "r²SCAN+rVV10", "program": "our DFT code", "energy_above_hull_meV_per_atom": 0, "magnetic_order": "none"}, "notes_on_the_results": {"notes": ["The defect is neutral at every Fermi level, with no level found in the gap. No positive state was found to be stable in the gap. No negative state was found to be stable in the gap.", "Counting from the valence-band top, the study from r²SCAN+rVV10's energies, in the same gap, has no level in the gap.", "At a charge of 0, it has 3 Si at 2.25 to 2.28 Å, where As had 3 Si at 2.37 Å."]}, "run_times": {"this_property": ["Our DFT code, r²SCAN single point (24 atoms, 20 k-points): 8 s on 16 vCPUs (AMD EPYC).", "Our DFT code, r²SCAN single point (24 atoms, 72 k-points): 31 s on 4 vCPUs (Intel Xeon 6975P-C).", "Our DFT code, r²SCAN single point with band energies, 4 runs (24 atoms): from 23 s (20 k-points, bands at 15 k-points) to 31 s (20 k-points, bands at 7 k-points) on 4 vCPUs, summing to 1.9 min.", "Our DFT code, HSE06 single point with band energies (24 atoms, 32 k-points, bands at 2 k-points): 4.0 min on 32 vCPUs (AMD EPYC).", "Our DFT code, r²SCAN DFPT Γ-point phonons, permittivity and Born charges with their ground state (24 atoms, 40 k-points, further k-points of its own for the field's response): 4.3 min on 16 vCPUs (AMD EPYC).", "pydefect, finite-size charge corrections, 11 runs: 2 to 4 s each on 4 vCPUs (AMD EPYC), summing to 32 s.", "Its runs, timed or not, include those on the perfect crystal, and the semilocal search for the defect's structures."]}}